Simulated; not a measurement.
{"formula": "Mg2SnO4", "space_group": "P4_122", "property": "relaxed structure and formation energy", "method": {"name": "r²SCAN", "program": "dft", "known_error": "On oxides and halides in our tests, it missed measured formation enthalpies by 0.07 eV per atom and volumes by 1% on average. Its competing phases and elements may have used any of our builds. Put on one zero, their energies agreed within 0.13 meV per atom in nine of ten, but about one magnetic run in fifty ended in another state."}, "notes": ["A learned potential took the relaxation's first steps, and DFT finished it. No distortion of lower symmetry was looked for, except any that an order of spins or orbitals brings, so the crystal may be unstable against one.", "The values with spin–orbit coupling rest on a further run, with no atom moved. All the others leave it out.", "The hull is built from a list of measured and predicted phases of these elements, in the same method. Most of those were relaxed by a learned potential and then loosely by DFT, which in a few left the potential's cell as it was.", "A label such as Mg1 counts that element's sites, in the structure's order.", "The formation energy is relative to hcp Mg, grey Sn and O₂ molecules.", "The gap in r²SCAN is typically 20 to 30% too narrow, by our tests."], "structure": {"cell": {"a": 6.113, "c": 8.635}, "sites": [["Mg", "4a", 0, 0.2326, 0], ["Mg", "4c", 0.251, 0.251, 0.375], ["Sn", "4b", 0.5, 0.2343, 0], ["O", "8d", 0.0132, 0.2532, 0.7578], ["O", "8d", 0.2552, 0.4782, 0.9905]], "relaxed_in": "r²SCAN", "before_relaxation": {"source": "a calculated one from the Alexandria database", "space_group": "P4_122", "cell": {"a": 6.186, "c": 8.75}, "sites": [["Mg", "4a", 0, 0.233, 0], ["Mg", "4c", 0.2511, 0.2511, 0.375], ["Sn", "4b", 0.5, 0.2343, 0], ["O", "8d", 0.0127, 0.2526, 0.7579], ["O", "8d", 0.2544, 0.4786, 0.9907]]}}, "values": {"formation_energy_eV_per_atom": -2.511, "energy_above_hull_meV_per_atom": 0, "cohesive_energy_eV_per_atom": 5.09, "band_gap_eV": 3.77, "gap_is_direct": false, "least_direct_gap_eV": 3.87, "density_g_per_cm3": 4.76, "volume_Å3_per_atom": 11.52, "magnetic_order": "none", "formation_energy_with_spin_orbit_eV_per_atom": -2.508, "band_gap_with_spin_orbit_eV": 3.77, "least_direct_gap_with_spin_orbit_eV": 3.87, "dimensions_of_bonding": 3, "is_polar": false, "nearest_neighbours_Å": {"Mg–O": 1.98, "Sn–O": 2.03}, "neighbours": {"Mg1": "6 O (2 at 2.05, 2 at 2.10 and 2 at 2.17 Å) [MgO₆ octahedron, angles 84 to 98°]", "Mg2": "4 O (2 at 1.98 and 2 at 2.02 Å) [MgO₄ tetrahedron]", "Sn": "6 O (2 at 2.03, 2 at 2.08 and 2 at 2.11 Å) [SnO₆ octahedron, angles 83 to 97°]", "O1": "3 Mg (1 at 1.98, 1 at 2.05 and 1 at 2.10 Å) and 1 Sn at 2.03 Å", "O2": "2 Mg at 2.02 and 2.17 Å and 2 Sn at 2.08 and 2.11 Å"}, "shortest_distances_of_other_pairs_Å": {"Mg–Mg": 2.95, "Mg–Sn": 3.06, "Sn–Sn": 3.15}, "lowest_mixture_of_other_formulas": [{"formula": "MgO", "space_group": "Fm-3m", "share_of_atoms": 0.571, "formation_energy_eV_per_atom": -2.973, "structure_is_from": "the Materials Project"}, {"formula": "SnO2", "space_group": "P4_2/mnm", "share_of_atoms": 0.429, "formation_energy_eV_per_atom": -1.869, "structure_is_from": "the Materials Project"}], "energy_above_that_mixture_meV_per_atom": -11}, "measured": ["Measured on Mg2SnO4 (spinel, Fd-3m): density 4.864 g/cm³ (X-ray density).", "Measured on Mg2SnO4 (Fd-3m): density 4.74 g/cm³."], "notes_on_the_results": {"notes": ["Through its 6 O, Mg1 shares edges with 2 Mg and 4 Sn, and corners with 6 Mg (Mg–O–Mg 121 to 123°). Through its 4 O, Mg2 shares corners with 6 Mg (Mg–O–Mg 121 to 123°) and 6 Sn. Through its 6 O, Sn shares edges with 4 Mg and 2 Sn, and corners with 6 Mg.", "Another structure of this formula, one from the Materials Project in space group Imma, lies 10 meV per atom above the crystal.", "The relaxed crystal is itself among the listed phases, one from Alexandria.", "No moments survive from a start with parallel spins.", "The band gap is indirect, from X to Γ. The least direct gap lies at Γ."]}, "run_times": {"relaxation_and_ground_state": ["The learned potential PET-MAD, first guess at the structure, which DFT may not use (28 atoms): 12 s on 4 vCPUs (Intel Xeon).", "r²SCAN single point, 3 runs (28 atoms): from 12 s (36 k-points) to 22 s (36 k-points, spin-polarised) on 4 vCPUs (AMD EPYC), summing to 55 s.", "r²SCAN relaxation (28 atoms, 36 k-points, 4 steps): 7 s on 16 vCPUs (AMD EPYC).", "r²SCAN single point with band energies (28 atoms, 36 k-points, bands at 43 k-points): 15 s on 16 vCPUs (AMD EPYC).", "r²SCAN single point with band energies (28 atoms, 36 k-points, bands at 14 k-points): 23 s on 4 vCPUs (AMD EPYC).", "r²SCAN+SOC single point with band energies (28 atoms, 36 k-points, bands at 12 k-points): 28 s on 16 vCPUs (AMD EPYC).", "Together these used 19 vCPU-minutes."]}}